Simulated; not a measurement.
{"formula": "Zr2CuGe4", "space_group": "Cmcm", "property": "Seebeck coefficient against doping and temperature", "of": {"carriers": "holes"}, "method": {"name": "Boltzmann equation at a constant relaxation time, on HSE06's bands with spin–orbit coupling, as our own script fitted them to its levels and r²SCAN's", "program": "The DFT code and BoltzTraP2 26.3.1", "known_error": "In our tests on five undoped semimetals at 300 K, it had the wrong sign in two, and missed the measured coefficients by 8 to 79 μV/K, while it gave another, Fe₂VAl, a false gap of about 1 eV. In later tests with the DFT code on ScAs and WSi₂, whose bands overlap by over 1 eV, it had the right signs, and missed their small coefficients by up to 7 μV/K. Our only test on a doped crystal whose bands overlap by over 0.1 eV in r²SCAN was Cu₃SbSe₄, which is really a semiconductor, and there it missed measured coefficients by up to 370 μV/K."}, "notes": ["Each mass is that of one parabolic band with as many holes and the same conductivity or Seebeck coefficient. Those are of the holes alone, and count the undoped crystal's own among them.", "The values without an axis are for grains of all orientations side by side.", "While one sign of carrier conducts, the coefficient depends on how the relaxation time changes with energy, and not on its length. The second set of values has scattering in proportion to the density of states, which in doped crystals missed measurements by more, nearly always falling short, and sometimes had the wrong sign. Among undoped semimetals it had the measured sign in CoSi, NbP, NbAs, TaAs and ScAs, but on r²SCAN's bands not in Fe₂VAl.", "Doping only moves the Fermi level in the static crystal's bands, which is crude at 10²¹ per cm³. Phonon drag and polarons are left out, and whether the crystal can be so doped or so heated isn't calculated."], "caution": "Some of these results are doubtful; see the notes after them.", "values": {"seebeck_coefficient_microvolt_per_K": null}, "structure": {"cell": {"a": 3.798, "b": 33.625, "c": 3.776}, "sites": [["Zr", "4c", 0, 0.0479, 0.25], ["Zr", "4c", 0, 0.322, 0.25], ["Cu", "4c", 0, 0.7499, 0.25], ["Ge", "4c", 0, 0.2035, 0.25], ["Ge", "4c", 0, 0.4737, 0.25], ["Ge", "4c", 0, 0.6133, 0.25], ["Ge", "4c", 0, 0.8864, 0.25]], "relaxed_in": "r²SCAN", "starting_structure": "a calculated one from the Materials Project"}, "ground_state": {"method": "r²SCAN", "program": "dft", "energy_above_hull_meV_per_atom": 0, "magnetic_order": "none"}, "notes_on_the_results": {"notes": ["The interpolation misses further points by about 12 meV, which is more than our check allows. So the figures are only a guide, and aren't counted as this crystal's values.", "The bands are r²SCAN's, corrected by a fit to HSE06's own levels at 63 k-points. Near the edges the fit misses a point that is left out of it by about 13 meV, on average.", "The bands have an overlap of 3.23 eV, against an overlap of 2.39 eV in r²SCAN with spin–orbit coupling. A narrow gap or an overlap can change much with the method, and these results with it.", "Within 0.3 eV of their top, the valence bands have maxima at a point near k = (0.1, 1, 0) (2 valleys). Here k is in the reciprocal axes of the conventional cell. Valleys with a barrier of under 15 meV between them count as one.", "BoltzTraP2 interpolated the bands from 763 k-points that symmetry leaves distinct, and misses further points in and around the overlap by about 12 meV.", "If the real crystal has a gap, even HSE06 may leave it too narrow or closed, since the structure was relaxed without one, which can move the bonds that set it.", "The undoped crystal's own electrons and holes change the coefficient by 10 μV/K or more up to 10²¹ per cm³ at 300 K, up to 10²¹ at 600 K and up to 10²¹ at 900 K, and the second set's often at heavier doping and lower temperature too. Those values hang on the overlap, and on giving electrons and holes the same relaxation time.", "The undoped values hang on the overlap, and the coefficient above all on the assumption that electrons and holes have the same relaxation time. At 300, 600 and 900 K the two sets disagree even in its sign, so the bands alone don't settle it.", "The highest power factor is sought among the dopings of 10¹⁷ to 10²¹ per cm³ that give the coefficient the carriers' own sign, and leave the Fermi level within 0.5 eV of the overlap. At 300, 600 and 900 K it is still rising at one of those limits. At 300, 600 and 900 K its coefficient is under 100 μV/K in size, so the carriers' own conduction of heat would leave a poor thermoelectric."]}, "run_times": {"this_property": ["r²SCAN+SOC single point with band energies, 17 runs (14 atoms, 216 k-points): from 31 s (bands at 9 k-points) to 1.7 min (bands at 55 k-points) on 16 vCPUs, summing to 15 min.", "Gaussian-process model of a hybrid's correction to the bands, 5 runs: 1 to 3 s each on 4 vCPUs (AMD EPYC), summing to 9 s.", "HSE06+SOC single point with band energies, 9 runs (14 atoms, 25 k-points, bands at 6 k-points, light settings): 62 to 83 s each on 32 vCPUs (AMD EPYC), summing to 11 min.", "BoltzTraP2, band interpolation and Boltzmann transport (14 atoms, 29 bands, 763 irreducible k-points): 31 s on 4 vCPUs (AMD EPYC).", "BoltzTraP2, band interpolation and search for valleys (14 atoms, 29 bands, 763 irreducible k-points): 17 s on 4 vCPUs (AMD EPYC).", "Together these used 10 vCPU-hours."]}}